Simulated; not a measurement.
{"formula": "Sc2GeTe", "space_group": "R3m", "property": "plasma frequency and Fermi velocity", "method": {"name": "r²SCAN", "program": "The DFT code and BoltzTraP2 26.3.1", "known_error": "In our tests on 28 metals, its plasma frequencies missed the measured ones by 13% in the median and were mostly too high, most of all in the magnets Fe and FeSn, at 1.7 and 2.6 times the measured."}, "notes": ["BoltzTraP2 interpolated the bands from 213 irreducible k-points. The sums over the Fermi surface are at 300 K, without spin–orbit coupling. The plasma frequency is Drude's, unscreened. All electrons are taken to have one mean free path λ, which isn't calculated. Correlations that make electrons heavier are left out."], "caution": "The crystal's structure or ground state is in some doubt; see the notes after the results.", "values": {"plasma_frequency_eV": 1.86, "rms_fermi_velocity_1e5_m_per_s": 4.55, "resistivity_times_mean_free_path_1e-16_ohm_m2": 69.0, "lowest_plasma_frequency_eV": 1.6, "highest_plasma_frequency_eV": 2.31, "resistivity_times_mean_free_path_along_best_axis_1e-16_ohm_m2": 53.0, "resistivity_times_mean_free_path_along_worst_axis_1e-16_ohm_m2": 81.2}, "structure": {"cell": {"a": 4.006, "c": 20.411}, "sites": [["Sc", "3a", 0, 0, 0], ["Sc", "3a", 0, 0, 0.191], ["Ge", "3a", 0, 0, 0.5931], ["Te", "3a", 0, 0, 0.7634]], "relaxed_in": "r²SCAN", "starting_structure": "a calculated one from the Alexandria database"}, "ground_state": {"method": "r²SCAN", "program": "dft", "energy_above_hull_meV_per_atom": 95, "magnetic_order": "none"}, "notes_on_the_results": {"notes": ["The plasma frequency is 1.60 eV in the ab plane and 2.31 along c, with a root mean square of 1.86. On their own k-mesh, these sums have 0.15 states per eV and atom at the Fermi level.", "The resistivity times λ is 81.2 × 10⁻¹⁶ Ω m² in the ab plane and 53.0 along c, with a harmonic mean of 69.0.", "The remaining notes are on the crystal's structure and ground state.", "The crystal lies 95 meV per atom above another structure of this formula, one built by analogy with a form of Sc₂CTe, in space group P6_3/mmc."]}, "run_times": {"this_property": ["r²SCAN single point with band energies, 3 runs (4 atoms, 500 k-points): from 14 s (bands at 213 k-points) to 17 s (bands at 320 k-points) on 4 vCPUs (AMD EPYC), summing to 46 s.", "BoltzTraP2, band interpolation and Boltzmann transport, 2 runs (4 atoms, 3 bands): 5 s (98 irreducible k-points) and 5 s (213 irreducible k-points) on 4 vCPUs (AMD EPYC).", "Together these used 3.7 vCPU-minutes."]}}